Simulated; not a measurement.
{"reaction": "NbH(OEt)4 → Nb(OEt)3 + EtOH", "what": "Reductive elimination of H–OEt from tetraethoxohydridoniobium, in the gas", "ligands": {"OEt": "ethoxo"}, "about": "Each species is calculated as one uncharged molecule in vacuum, in its lowest form found, whatever its form in a real solid, liquid or vapour. Molecules are chosen to fill series, and some have never been made.", "series": ["Reductive elimination of H–X from NbHX4, in the gas"], "method": {"program": "The DFT code, in Gaussian basis sets, with all electrons and scalar relativity (X2C).", "structures": "Shapes, conformers and spins were searched with the learned potential OrbMol-v2. The lowest few of each spin were then relaxed in PBE0-D3(BJ), which also gave the harmonic vibrations. That used x2c-TZVPPall on C and H, and the energies' basis on other atoms.", "energies": "Single points on those structures, each with a search for lower electronic states, in x2c-TZVPPall (quadruple zeta from K on) with added diffuse functions, and with no counterpoise correction. Open shells are unrestricted, and so is a singlet where that lowers it. Each species has the spin that is lowest in ωB97M-V, which is the main method. ωB97M(2) is a double hybrid. Its second-order term can fail badly for a partly filled d shell, above all in the first row.", "CCSD(T)": "On restricted Hartree–Fock orbitals, in x2c-TZVPPall, plus MP2's change on going to x2c-QZVPPall with added diffuse functions. Hf to Hg instead have cc-pwCVTZ-PP and cc-pwCVQZ-PP, with core potentials. The valence is correlated, with any shells just under it, and the rest is frozen. It isn't extrapolated to a complete basis.", "thermal_terms": "An ideal gas at 1 bar, of rigid rotors with PBE0-D3(BJ)'s unscaled harmonic vibrations. The entropy of modes under about 100 cm⁻¹ is damped by Grimme's formula. Only one conformer counts, so entropies and free energies of floppy molecules are rough. All the methods share these terms, and the spin–orbit shift.", "charges_and_bond_orders": "Intrinsic charges and spin populations come from the DFT code's own form of intrinsic atomic orbitals, and bond orders are Wiberg–Mayer indices in similar orbitals.", "spin_orbit_coupling": "Its shift is that of self-consistent two-component PBE0, in a triple-zeta basis with spin–orbit core potentials on heavy atoms. A light degenerate radical has its first-order lowering instead, and a free F, Cl or Br atom has its hydride's shift plus that lowering (an atom's from the DFT code's built-in PBE atom)."}, "check_against_measurements": "This reaction counts as unchecked, as the check had too few cases like it. On 16 measured enthalpies of reductive elimination (of H2, CH4, SiH4 or a halogen, mostly from groups 13 and 14), ωB97M-V is off by a mean of 11 kJ/mol (3.7%), and passes the marks that were set beforehand.", "check_of_the_search": "Of 139 random reactions that were searched again, with 2.5 times the effort and other random starts, 0 of 263 species and 2 of 32 saddles came out over 4 kJ/mol lower. The largest fall in a barrier was 41 kJ/mol (13%). The reaction enthalpies moved by a mean of 0.1 kJ/mol (0.04%). That leaves out 1 whose repeat hadn't ended.", "products_less_reactants": {"enthalpy_at_298_K_kJ_per_mol": {"ωB97M-V": 199.6, "PBE0-D3(BJ)": 218.4, "r²SCAN-D4": 248.4, "ωB97M(2)": 206.7, "CCSD(T)": 207.6}, "agreement": "The 5 values agree on its sign. They span 49 kJ/mol, or 24% of ωB97M-V's.", "its_parts_kJ_per_mol": {"ωB97M-V electronic energy": 193.2, "spin–orbit shift": -0.3, "PBE0-D3(BJ) zero-point energy": 4.0, "heating to 298 K": 2.7}, "PBE0-D3(BJ)_entropy_at_298_K_J_per_mol_K": 202, "ωB97M-V_Gibbs_energy_at_1_bar_kJ_per_mol": {"298 K": 139, "500 K": 98, "700 K": 57}, "D3(BJ)_dispersion's_part_of_PBE0's_value_kJ_per_mol": 21.8}, "barrier": {"path": "One step, in the reactant's spin, in which a hydrogen moves from the centre to the ligand, which leaves. No other mechanism was searched, and one may be faster.", "search": "It's the lowest found in 48 tries with the learned potential OrbMol-v2, refined in PBE0-D3(BJ). Only the potential's own saddle, which lies close by, was followed downhill to both sides.", "check_against_measurements": "This reaction counts as unchecked, as the check had too few cases like it. A check on 9 measured activation energies (of β-hydride elimination from alkyls of B, Al and Ga, and of the decay of SiH4, Si2H6 and GeH4) missed its marks, as only 5 gave a saddle in PBE0. With ωB97M-V added for such saddles, 9 of the same cases give one, and ωB97M-V is off by a mean of 10 kJ/mol (6.3%), and most on Si2H6, whose saddle lies under its products. Its changes between like molecules are 83% off, and too few are clear for a verdict.", "notes": ["In enthalpy the saddle lies below the separate products, so parting those takes more than this barrier."], "from_the_separate_reactants_to_the_saddle_without_tunnelling": {"enthalpy_at_298_K_kJ_per_mol": {"ωB97M-V": 198.1, "PBE0-D3(BJ)": 197.5, "r²SCAN-D4": 203.8, "ωB97M(2)": 200.5, "CCSD(T)": 195.8}, "agreement": "The 5 values agree on its sign. They span 8 kJ/mol, or 4% of ωB97M-V's.", "its_parts_kJ_per_mol": {"ωB97M-V electronic energy": 202.7, "spin–orbit shift": -0.1, "PBE0-D3(BJ) zero-point energy": -4.9, "heating to 298 K": 0.4}, "PBE0-D3(BJ)_entropy_at_298_K_J_per_mol_K": 10, "ωB97M-V_Gibbs_energy_at_1_bar_kJ_per_mol": {"298 K": 195, "500 K": 194, "700 K": 193}, "D3(BJ)_dispersion's_part_of_PBE0's_value_kJ_per_mol": -0.6}, "saddle_in_PBE0-D3(BJ)": {"imaginary_wavenumber_cm⁻¹": 1222, "breaking": [{"bond": "Nb–H", "length_Å": 1.862, "order": 0.52}, {"bond": "Nb–O", "length_Å": 2.141, "order": 0.56}], "forming": [{"bond": "O–H", "length_Å": 1.225, "order": 0.4}], "moving_hydrogen's_intrinsic_charge_e": 0.18, "centre's_intrinsic_charge_e": 1.16, "atoms_Å": "Nb 0.000 0.000 0.000; H 1.170 1.048 -1.000; C -0.234 -0.447 3.633; C 1.114 -0.408 2.948; O 1.005 -0.099 1.592; H -0.736 0.519 3.551; H -0.875 -1.203 3.177; H -0.117 -0.686 4.693; H 1.759 0.340 3.425; H 1.617 -1.378 3.048; C -3.079 1.703 0.838; C -2.763 1.390 -0.609; O -1.599 0.632 -0.743; H -3.998 2.288 0.909; H -2.269 2.281 1.290; H -3.209 0.783 1.411; H -2.635 2.318 -1.177; H -3.591 0.837 -1.067; C 1.448 3.265 1.652; C 1.926 2.508 0.437; O 0.820 1.960 -0.261; H 0.753 4.056 1.365; H 0.940 2.594 2.345; H 2.293 3.723 2.171; H 2.459 3.178 -0.246; H 2.613 1.710 0.737; C 1.519 -3.418 0.432; C 0.592 -3.034 -0.699; O -0.028 -1.805 -0.465; H 2.302 -2.668 0.557; H 1.990 -4.382 0.227; H 0.967 -3.497 1.370; H -0.191 -3.790 -0.827; H 1.144 -2.972 -1.643"}}, "rates": {"method": "Transition-state theory for this one path, with no tunnelling or recrossing. It's capped where the step or its reverse would outrun the collisions of hard spheres 5 Å across. It's the forward rate alone, in the high-pressure limit, so a small molecule at a reactor's pressure can be far slower, and a surface far faster. The rates aren't checked against measurements, and an error of 10 kJ/mol changes one 8-fold at 300 °C. The methods share their entropies, whose error can be tenfold too, and isn't in the spread.", "200 °C": {"log10_of_the_rate_per_s": {"ωB97M-V": -8.4, "PBE0-D3(BJ)": -8.4, "r²SCAN-D4": -9.1, "ωB97M(2)": -8.7, "CCSD(T)": -8.2}, "spread_across_methods_in_powers_of_ten": 0.9, "in_ωB97M-V": {"set_by": "the saddle", "ΔH_kJ_per_mol": 197, "log10_of_the_prefactor_of_exp(−ΔH/RT)_per_s": 13.4}}, "300 °C": {"log10_of_the_rate_per_s": {"ωB97M-V": -4.6, "PBE0-D3(BJ)": -4.5, "r²SCAN-D4": -5.1, "ωB97M(2)": -4.8, "CCSD(T)": -4.4}, "spread_across_methods_in_powers_of_ten": 0.7, "in_ωB97M-V": {"set_by": "the saddle", "ΔH_kJ_per_mol": 197, "log10_of_the_prefactor_of_exp(−ΔH/RT)_per_s": 13.4}}, "400 °C": {"log10_of_the_rate_per_s": {"ωB97M-V": -1.9, "PBE0-D3(BJ)": -1.8, "r²SCAN-D4": -2.3, "ωB97M(2)": -2.0, "CCSD(T)": -1.7}, "spread_across_methods_in_powers_of_ten": 0.6, "in_ωB97M-V": {"set_by": "the saddle", "ΔH_kJ_per_mol": 196, "log10_of_the_prefactor_of_exp(−ΔH/RT)_per_s": 13.4}}}, "species": [{"species": "NbH(OEt)4", "name": "tetraethoxohydridoniobium", "formula": "C8H21NbO4", "spin": "singlet", "starts_relaxed": {"by the learned potential": 48, "by DFT, until clearly higher": 2}, "in_PBE0-D3(BJ)": {"bonds_to_the_centre": [{"ligand": "H", "count": 1, "distances_Å": {"Nb–H": 1.773}, "bond_order": 0.8, "relaxed_force_constant_N_per_m": 170, "ligand's_intrinsic_charge_e": -0.28}, {"ligand": "OEt", "count": 3, "distances_Å": {"Nb–O": 1.89}, "bond_order": 0.93, "relaxed_force_constant_N_per_m": 348, "ligand's_intrinsic_charge_e": -0.35}, {"ligand": "OEt", "count": 1, "distances_Å": {"Nb–O": 1.88}, "bond_order": 1.01, "relaxed_force_constant_N_per_m": 383, "ligand's_intrinsic_charge_e": -0.29}], "angles_degrees": {"H–Nb–O": [78, 79, 118, 119], "O–Nb–O": [93, 94, 97, 98, 124, 157]}, "centre's_charge_e": {"intrinsic": 1.6, "Bader": 2.66}, "dipole_moment_D": 1.78, "highest_filled_level_eV": -7.2, "orbital_gap_eV": 6.45, "zero_point_energy_kJ_per_mol": 758.9, "entropy_at_298_K_J_per_mol_K": 601, "strongest_harmonic_infrared_bands_[cm⁻¹,km/mol]": [[582, 278], [1136, 324], [1151, 258], [1162, 638], [1747, 285]], "atoms_Å": "Nb 0.000 0.000 0.000; H 1.465 0.202 -0.979; C 1.689 -0.231 3.657; C 0.358 0.147 3.049; O 0.183 -0.497 1.814; H 1.755 -1.311 3.794; H 2.507 0.084 3.007; H 1.816 0.251 4.629; H -0.462 -0.152 3.712; H 0.294 1.233 2.909; C -3.233 1.596 0.616; C -2.517 1.541 -0.715; O -1.653 0.433 -0.803; H -3.921 2.444 0.642; H -2.518 1.716 1.433; H -3.805 0.682 0.786; H -1.938 2.458 -0.868; H -3.239 1.459 -1.533; C 2.621 2.610 1.014; C 1.419 2.792 0.115; O 0.450 1.810 0.349; H 2.332 2.666 2.065; H 3.082 1.638 0.831; H 3.365 3.386 0.820; H 0.959 3.772 0.286; H 1.726 2.748 -0.935; C 2.142 -3.107 -0.456; C 1.062 -2.593 -1.382; O 0.190 -1.728 -0.716; H 2.745 -2.279 -0.080; H 2.800 -3.801 -0.984; H 1.702 -3.625 0.397; H 0.471 -3.424 -1.781; H 1.509 -2.065 -2.232"}}, {"species": "Nb(OEt)3", "name": "triethoxoniobium", "formula": "C6H15NbO3", "spin": "singlet", "spins_tried": ["singlet", "triplet"], "electronic_energies_of_other_low_spins_over_this_one_kJ_per_mol": {"triplet": {"ωB97M-V": 35.1, "PBE0-D3(BJ)": 13.3, "r²SCAN-D4": 9.6, "ωB97M(2)": 38.0}}, "starts_relaxed": {"by the learned potential": 102, "by DFT, until clearly higher": 6}, "in_PBE0-D3(BJ)": {"bonds_to_the_centre": [{"ligand": "OEt", "count": 3, "distances_Å": {"Nb–O": 1.846}, "bond_order": 1.07, "relaxed_force_constant_N_per_m": 443, "ligand's_intrinsic_charge_e": -0.31}], "angles_degrees": {"O–Nb–O": [120]}, "centre's_charge_e": {"intrinsic": 0.92, "Bader": 1.81}, "dipole_moment_D": 0.57, "highest_filled_level_eV": -4.02, "orbital_gap_eV": 3.62, "zero_point_energy_kJ_per_mol": 552.5, "entropy_at_298_K_J_per_mol_K": 532, "strongest_harmonic_infrared_bands_[cm⁻¹,km/mol]": [[576, 128], [949, 90], [1187, 1531], [3032, 192], [3132, 150]], "atoms_Å": "Nb 0.000 0.000 0.000; C -0.919 3.843 -0.268; C -0.646 2.857 -1.380; O -0.357 1.586 -0.875; H -1.142 4.828 -0.681; H -1.771 3.518 0.332; H -0.049 3.932 0.386; H -1.514 2.772 -2.042; H 0.203 3.185 -1.987; C 1.194 -3.745 -0.527; C 0.873 -2.695 -1.565; O 0.484 -1.494 -0.965; H 0.322 -3.946 0.097; H 2.009 -3.408 0.117; H 1.497 -4.676 -1.010; H 0.061 -3.031 -2.217; H 1.745 -2.496 -2.197; C 0.168 -1.819 3.486; C -0.151 -0.369 3.207; O -0.117 -0.096 1.837; H -0.556 -2.470 2.995; H 1.164 -2.068 3.116; H 0.138 -2.015 4.560; H 0.569 0.289 3.705; H -1.148 -0.113 3.582"}}, {"species": "EtOH", "name": "ethanol", "formula": "C2H6O", "smiles": "CCO", "spin": "singlet"}], "run_times": ["search over shapes, conformers and spins, with the learned potential OrbMol-v2, 3 runs (9 to 34 atoms): 52 to 518 s each on 4 vCPUs (AMD EPYC).", "PBE0-D3(BJ) relaxations and vibrations, in the DFT code, 2 runs (25 to 34 atoms): 439 to 1,146 s each on 16 vCPUs (AMD EPYC).", "single points in four functionals, with PBE0's charges and bond orders, in the DFT code, 4 runs (25 to 34 atoms): 164 to 450 s each on 16 vCPUs (AMD EPYC).", "PBE0-D3(BJ) relaxations and vibrations, in the DFT code (9 atoms): 13 s on 4 vCPUs (AMD EPYC).", "single points in four functionals, with PBE0's charges and bond orders, in the DFT code (9 atoms): 28 s on 4 vCPUs (AMD EPYC).", "PBE0 single points without and with spin–orbit coupling, in the DFT code, 2 runs (34 atoms): 22 to 35 s each on 16 vCPUs (AMD EPYC).", "CCSD(T) in a triple-zeta basis, and MP2 in a quadruple-zeta one, in the DFT code, 3 runs (25 to 34 atoms): 41 to 83 s each on one H200.", "PBE0 single points without and with spin–orbit coupling, in the DFT code (25 atoms): 56 s on 8 vCPUs (AMD EPYC).", "PBE0 single points without and with spin–orbit coupling, in the DFT code (9 atoms): 4 s on 4 vCPUs (AMD EPYC).", "CCSD(T) in a triple-zeta basis, and MP2 in a quadruple-zeta one, in the DFT code (9 atoms): 7 s on 8 vCPUs (AMD EPYC).", "search for the saddle point, with the learned potential OrbMol-v2 (34 atoms): 1,067 s on 4 vCPUs (AMD EPYC).", "PBE0-D3(BJ) saddle search and vibrations, in the DFT code (34 atoms): 240 s on 16 vCPUs (AMD EPYC)."]}